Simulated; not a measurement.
{"formula": "La4NiIr3", "space_group": "Pmm2", "property": "relaxed structure and formation energy", "method": {"name": "r²SCAN", "program": "our DFT code", "known_error": "On alloys and other crystals with few anions or none in our tests, it missed measured formation enthalpies by 0.05 eV per atom and volumes by 1.5% on average. Its competing phases and elements may have used one too. Put on one zero, their energies agreed within 0.13 meV per atom in nine of ten, but about one magnetic run in fifty ended in another state."}, "notes": ["A learned potential took the relaxation's first steps, and DFT finished it. No distortion of lower symmetry was looked for, except any that an order of spins or orbitals brings, so the crystal may be unstable against one.", "The values with spin–orbit coupling rest on a further run, with no atom moved. All the others leave it out. In our tests on six compounds, our DFT code and VASP differed by 0.01 eV per atom on average in the coupling's effect on the formation energy.", "The hull is built from a list of measured and predicted phases of these elements, in the same method. Most of those were relaxed by a learned potential and then loosely by DFT, which in a few left the potential's cell as it was.", "In our tests the cohesive energies of 22 transition metals missed by 0.4 eV per atom on average, and a compound carries its elements' errors in proportion.", "The states at the Fermi level are averaged over about 0.1 eV.", "A label such as La1 counts that element's sites, in the structure's order.", "The formation energy is relative to double hcp La, ferromagnetic fcc Ni and fcc Ir.", "Our list of phases has no other structure of this formula, so none was compared."], "values": {"formation_energy_eV_per_atom": -0.659, "energy_above_hull_meV_per_atom": 28, "cohesive_energy_eV_per_atom": 5.88, "band_gap_eV": 0.0, "states_at_fermi_level_per_eV_per_atom": 0.44, "unenhanced_sommerfeld_coefficient_mJ_per_K2_per_mol_of_atoms": 1.04, "density_g_per_cm3": 10.38, "volume_Å3_per_atom": 23.81, "magnetic_order": "none", "formation_energy_with_spin_orbit_eV_per_atom": -0.632, "band_gap_with_spin_orbit_eV": 0.0, "states_at_fermi_level_with_spin_orbit_per_eV_per_atom": 0.46, "dimensions_of_bonding": 3, "is_polar": true, "nearest_neighbours_Å": {"Ni–Ir": 2.61, "Ir–Ir": 2.95, "La–Ir": 2.95}, "neighbours": {"La1": "6 Ir (4 at 2.95 and 2 at 3.23 Å), 1 Ni at 3.33 Å and 6 La (2 at 3.72 and 4 at 3.86 Å)", "La2": "7 Ir (4 at 2.97, 1 at 3.28 and 2 at 3.30 Å) and 8 La (2 at 3.72, 4 at 3.81 and 2 at 4.03 Å)", "La3": "5 Ir (1 at 3.01 and 4 at 3.03 Å), 2 Ni at 3.10 Å and 8 La (2 at 3.80, 4 at 3.81 and 2 at 4.03 Å)", "La4": "3 Ir (1 at 2.99 and 2 at 3.09 Å), 4 Ni at 3.03 Å and 8 La (2 at 3.80, 4 at 3.86 and 2 at 4.03 Å)", "Ni": "2 Ir at 2.61 Å (108° apart) and 7 La (4 at 3.03, 2 at 3.10 and 1 at 3.33 Å)", "Ir1": "2 Ni at 2.61 Å (108° apart) and 7 La (4 at 3.03, 2 at 3.09 and 1 at 3.28 Å)", "Ir2 and Ir3": "2 Ir at 2.95 Å and 7 La at 2.95 to 3.30 Å"}, "lowest_mixture_of_other_formulas": [{"formula": "La4Ir3", "space_group": "I-43d", "share_of_atoms": 0.625, "formation_energy_eV_per_atom": -0.76, "structure_is_by_analogy": true}, {"formula": "LaIr", "space_group": "P6_3/mmc", "share_of_atoms": 0.214, "formation_energy_eV_per_atom": -0.8, "structure_is_from": "Alexandria"}, {"formula": "La2Ni7", "space_group": "P6_3/mmc", "share_of_atoms": 0.161, "formation_energy_eV_per_atom": -0.257, "structure_is_from": "the Materials Project"}], "energy_above_that_mixture_meV_per_atom": 28}, "structure": {"cell": {"a": 4.031, "b": 4.217, "c": 11.208}, "sites": [["La", "1a", 0, 0, 0], ["La", "1b", 0, 0.5, 0.2738], ["La", "1c", 0.5, 0, 0.4931], ["La", "1d", 0.5, 0.5, 0.7746], ["Ni", "1a", 0, 0, 0.7029], ["Ir", "1b", 0, 0.5, 0.566], ["Ir", "1c", 0.5, 0, 0.2247], ["Ir", "1d", 0.5, 0.5, 0.0411]], "relaxed_in": "r²SCAN", "before_relaxation": {"source": "a calculated one from the Alexandria database", "space_group": "Pmm2", "cell": {"a": 4.034, "b": 4.257, "c": 11.212}, "sites": [["La", "1a", 0, 0, 0], ["La", "1b", 0, 0.5, 0.2749], ["La", "1c", 0.5, 0, 0.4946], ["La", "1d", 0.5, 0.5, 0.7746], ["Ni", "1a", 0, 0, 0.7074], ["Ir", "1b", 0, 0.5, 0.5643], ["Ir", "1c", 0.5, 0, 0.225], ["Ir", "1d", 0.5, 0.5, 0.0421]]}}, "notes_on_the_results": {"notes": ["The relaxed crystal is itself among the listed phases, one from Alexandria.", "No lower state came from starting with parallel spins."]}, "run_times": {"relaxation_and_ground_state": ["The learned potential PET-OMat, first guess at the structure, which DFT may not use (8 atoms): 8 s on 4 vCPUs (Intel Xeon).", "Our DFT code, r²SCAN single point, 5 runs (8 atoms): from 21 s (196 k-points, light settings) to 79 s (432 k-points) on 4 vCPUs (AMD EPYC), summing to 3.7 min.", "Our DFT code, r²SCAN relaxation, 2 runs (8 atoms): 27 s (200 k-points, 8 steps) and 33 s (432 k-points, 5 steps) on 16 vCPUs (AMD EPYC).", "Our DFT code, r²SCAN single point with band energies (8 atoms, 240 k-points, bands at 216 k-points): 21 s on 16 vCPUs (AMD EPYC).", "Our DFT code, r²SCAN single point with density of states (8 atoms, 147 k-points, 1,176-point k-mesh for the density of states): 11 s on 16 vCPUs (AMD EPYC).", "Our DFT code, r²SCAN+SOC single point with density of states (8 atoms, 147 k-points, 1,176-point k-mesh for the density of states): 1.7 min on 16 vCPUs (AMD EPYC).", "Together these used 67 vCPU-minutes."]}}